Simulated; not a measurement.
{"formula": "Ba2MnPt4Ga3", "space_group": "P-4m2", "property": "magnetic ground state among collinear orders", "method": {"name": "r²SCAN", "program": "dft", "known_error": "On metals of V to Ni other than oxides and halides in our tests, it told rightly whether a magnet has a net moment or is an antiferromagnet in 82 of 96, made strong magnets' net moments 14% too large on average, and gave moments to 13 of 22 that have no magnetic order. Its competing phases and elements may have used any of our builds. Put on one zero, their energies agreed within 0.13 meV per atom in nine of ten, but about one magnetic run in fifty ended in another state."}, "notes": ["The moments are spins alone, and a site's is that within a sphere whose radius is about 0.4 of its atom's shortest bond.", "The values with spin–orbit coupling rest on a further run, with no atom moved and the spins started along c. All the others leave it out.", "Plain r²SCAN's moments in the antiferromagnetic metals that we tested were about right where the measured ones are large, but 1 to 2 μB too high where those are about 2 μB or less. Plain r²SCAN also gives moments, small or large, to many metals that have no magnetic order."], "caution": "Some of these results are doubtful; see the notes after them.", "values": {"magnetic_order": "antiferromagnetic", "kind_of_order_is_decided_in_this_method": true, "net_moment_μB_per_formula_unit": 0.0, "site_moments_μB": {"Mn": [4.12, -4.12]}, "with_spin_orbit": {"sizes_of_spin_moments_μB": {"Mn": 4.11}}, "without_it_on_the_same_k_points": {"sizes_of_spin_moments_μB": {"Mn": 4.12}}, "list_of_orders": [{"order": "the ground state's order (spins opposed in all of the Mn–Mn pairs at 4.44 Å and none at 10.71 Å)", "energy_meV_per_magnetic_atom": -90}, {"order": "spins opposed in all of the Mn–Mn pairs at 4.44 Å and all at 10.71 Å", "energy_meV_per_magnetic_atom": -70}, {"order": "spins opposed in half of the Mn–Mn pairs at 4.44 Å and none at 10.71 Å", "energy_meV_per_magnetic_atom": -57}, {"order": "spins opposed in half of the Mn–Mn pairs at 4.44 Å and all at 10.71 Å", "energy_meV_per_magnetic_atom": -29}, {"order": "parallel spins", "energy_meV_per_magnetic_atom": 0}]}, "structure": {"cell": {"a": 4.484, "c": 10.508}, "sites": [["Ba", "2g", 0, 0.5, 0.2548], ["Mn", "1a", 0, 0, 0], ["Pt", "1c", 0.5, 0.5, 0.5], ["Pt", "1d", 0, 0, 0.5], ["Pt", "2g", 0, 0.5, 0.8709], ["Ga", "1b", 0.5, 0.5, 0], ["Ga", "2g", 0, 0.5, 0.6171]], "relaxed_in": "r²SCAN", "starting_structure": "a calculated one from the Alexandria database"}, "ground_state": {"method": "r²SCAN", "program": "dft", "energy_above_hull_meV_per_atom": 68}, "notes_on_the_results": {"notes": ["By their coarse meshes of k-points, the list's energies can be several meV off.", "Spins are opposed in all of the Mn–Mn pairs at 4.48 Å and in none at 6.34 Å. The spins form alternating (110) layers, 3.2 Å apart.", "This is the lowest state found from six collinear starts. The list's distances and energies, per Mn, are from rougher runs with fewer k-points, on the structure relaxed from parallel spins. With the two compared states relaxed and with the full k-points, this state lies 112 meV per Mn below parallel spins. The list leaves out further states, from −10.8 up."]}}